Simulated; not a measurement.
{"formula": "MgHfZrIn", "space_group": "P4/nmm", "property": "orbital make-up of the electronic states", "method": {"name": "r²SCAN, with Löwdin's projections of the states", "program": "our DFT code", "known_error": "In our tests on 61 crystals, our DFT code and VASP agreed within 0.05 eV on a centre and 1 point on a share nine times in ten, but another choice of orbitals often changes a share by 10 to 60% of itself, and typically moves a centre by 0.1 eV, or by 0.3 for an early metal's d and 0.7 for a metal's p."}, "notes": ["Our DFT code projects the states on free atoms' orbitals, made orthogonal by Löwdin's method, and our own script averages over energy, so counts and shares are approximate.", "A shell's centre is the mean energy of the middle 80% of its filled states, over all its element's atoms, and its marks are the means around their 10% and 90% points. Its count includes its share of the bonds, so a formally empty shell has one too.", "Energies are from the Fermi level, and states are counted down to −17 eV. A shell may have gaps between its marks, so its centre is a mean and needn't be a level. Weight in a distant band can pull a mark far out, and the centre too.", "Densities of states are of both spins, and are converged to about 5%, except beside narrow peaks and in dips. Those at the Fermi level are averaged over about 0.1 eV, so beside a steep edge they take in its tail.", "The rest of the states lies in shells that aren't named, such as most elements' outer s, or in no orbital, as between the atoms. Most metals' empty p shells aren't projected on, so their neighbours' counts and shares take in part of that weight.", "These states are calculated without spin–orbit coupling, which would split Hf 5d and In 5p."], "values": {"filled_shells": {"Hf 5d": {"electrons_per_atom": 3.0, "centre_eV": -1.59, "lower_mark_eV": -4.2, "upper_mark_eV": -0.5}, "Zr 4d": {"electrons_per_atom": 3.4, "centre_eV": -1.44, "lower_mark_eV": -4.0, "upper_mark_eV": -0.2}, "In 5s": {"electrons_per_atom": 1.2, "centre_eV": -6.3, "lower_mark_eV": -7.5, "upper_mark_eV": -3.2}, "In 5p": {"electrons_per_atom": 2.8, "centre_eV": -2.65, "lower_mark_eV": -4.7, "upper_mark_eV": -0.9}}, "states_at_the_fermi_level_per_eV_per_atom": 0.67, "mean_states_per_eV_per_atom_in_ranges_from_the_fermi_level": {"−1.5 to 0 eV": 0.82, "−0.3 to 0 eV": 0.68, "0 to 0.3 eV": 0.58, "0 to 1.5 eV": 0.81}, "shares_at_the_fermi_level_percent": {"Zr 4d": 51, "Hf 5d": 20, "In 5p": 9, "In 5s": 1, "the rest": 19}, "states_at_the_fermi_level_per_eV_per_atom_of_its_element": {"Hf 5d": 0.54, "Zr 4d": 1.36, "In 5s": 0.034, "In 5p": 0.24}}, "structure": {"origin_choice": 2, "cell": {"a": 4.417, "c": 9.02}, "sites": [["Mg", "2a", 0.75, 0.25, 0], ["Hf", "2b", 0.75, 0.25, 0.5], ["Zr", "2c", 0.25, 0.25, 0.2529], ["In", "2c", 0.25, 0.25, 0.7516]], "relaxed_in": "r²SCAN", "starting_structure": "a calculated one from the Alexandria database"}, "ground_state": {"method": "r²SCAN", "program": "our DFT code", "energy_above_hull_meV_per_atom": 92, "magnetic_order": "none"}, "notes_on_the_results": {"notes": ["Within 1.5 eV of the Fermi level the density of states, per eV and atom and averaged over about 0.1 eV, is highest (1.25) at +0.95 eV. It stays above half of that from +0.23 to +1.33 eV. Within 1.5 eV of the Fermi level it is lowest (0.41) at the upper end of that range."]}, "run_times": {"this_property": ["Our DFT code, r²SCAN single point with density of states (8 atoms, 256 k-points, 1,800-point k-mesh for the density of states): 17 s on 16 vCPUs (Intel Xeon)."]}}